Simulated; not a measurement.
{"material": "amorphous Sb₂₅Si₂₀Ge₁₃Se₄₂", "family": "selector and phase-change alloys", "design": {"base": "Se", "second": "Ge", "second_percent": 13, "third": "Sb", "third_percent": 25, "fourth": "Si", "fourth_percent": 20}, "nominal_atomic_percent": {"Ge": 13.0, "Sb": 25.0, "Se": 42.0, "Si": 20.0}, "method": "One cell of this glass, which learned potentials quenched from the melt and DFT then relaxed. One cell's values scatter about the glass's. The melts were cooled under a load, which was chosen to bring six trial glasses near their measured densities. So fast a quench leaves more disorder than a real glass has, and the composition may really crystallise or unmix. VASP then calculated the cells in r²SCAN+rVV10 at one k-point, without spin. A learned potential proposes how the ions follow a strain or a field, and directions in which it slides are pinned. That can leave one cell's modulus a fifth too high. The moduli are Voigt's averages, an upper bound. Neighbours are counted within 0.4 Å of the sum of their covalent radii but not across four-membered rings, and their means are over the atoms. The mean bond length averages each kind of bond's median. The formation energy is from the elements' crystals and molecules, with no correction. The electrons' responses are plain r²SCAN's. The spectrum is of independent electrons on a finer mesh, with the empty bands raised by HSE06's shift. Tauc's line is fitted where α is 100,000 to 400,000 per cm. The index is at 1550 nm, from that spectrum alone. The index leaves out the defects' absorption, below the Tauc gap or under 0.25 eV in r²SCAN. A nearly gapless cell's index can be a fifth from the others'.", "check_against_measurements": {"summary": "Against measurements on chalcogenide films and glasses, this method's mean error, and its root-mean-square error in a change, were: density 3% low and 4% (32 cases, and 1 with no value); Young's modulus 14% low and 20% (32 cases); index 7% high and 11% (18 cases); dielectric constant κ 4% high and 24% (8 cases, and 2 with no value); Tauc gap 22% low and 29% (27 cases). Over amorphous materials of all sorts, they were 1% high and 2% for 50 bond lengths, and 1% high and 13% for 53 coordination numbers. Between like materials the Tauc gap did no better than predicting no change. There were too few cases to judge dielectric constant κ. No formation energy or thermal conductivity was compared.", "properties": {"density": {"bar": "met", "least_change_taken_as_resolved": "10%"}, "Young's modulus": {"bar": "missed, with an error in a change of 20%, against a bar of 13% and 44% for predicting no change", "least_change_taken_as_resolved": "22%"}, "refractive index": {"bar": "missed, with an error in a change of 11%, against a bar of 3.5% and 22% for predicting no change", "least_change_taken_as_resolved": "13%"}, "mean bond length": {"bar": "missed, with an error in a change of 2.7% among films, against a bar of 2% and 22% for predicting no change", "least_change_taken_as_resolved": "4%"}, "mean coordination number": {"bar": "missed, with an error in a change of 13% (15% among films), against a bar of 10% and 69% for predicting no change", "least_change_taken_as_resolved": "17%"}}, "failed": {"Tauc gap, between like materials": "an error in a change of 29%, against a bar of 9% and 24% for predicting no change"}}, "atoms_in_the_cell": {"Ge": 13, "Sb": 26, "Se": 43, "Si": 20}, "density_g_per_cm3": 4.513, "youngs_modulus_gpa": 22.953, "mean_coordination": 2.941, "mean_bond_length_angstrom": 2.513, "formation_energy_ev_per_atom": -0.13, "bulk_modulus_gpa": 17.784, "shear_modulus_gpa": 8.932, "failures": [], "structure_from_the_learned_potential": {"cubic_cell_side_angstrom": 14.284, "positions_angstrom": {"Ge": [[8.188, 13.9, 9.534], [0.816, 2.535, 6.207], [12.823, 13.71, 5.015], [7.755, 4.948, 5.17], [2.284, 4.403, 1.216], [2.189, 13.526, 5.695], [11.681, 13.03, 2.959], [13.839, 12.247, 8.53], [8.314, 13.977, 1.517], [10.266, 2.835, 2.697], [2.345, 13.301, 1.647], [13.378, 4.77, 9.446], [2.984, 3.568, 5.571]], "Sb": [[7.105, 5.708, 13.036], [2.634, 6.146, 6.031], [13.961, 1.604, 3.985], [7.895, 12.315, 3.551], [11.08, 0.082, 6.898], [11.602, 7.442, 1.945], [3.432, 2.589, 3.185], [3.308, 1.441, 9.666], [10.141, 12.99, 11.224], [11.313, 9.826, 5.621], [5.778, 1.166, 3.886], [13.39, 7.882, 5.665], [9.055, 8.541, 6.72], [11.367, 11.638, 7.729], [0.193, 11.74, 5.789], [10.322, 10.742, 2.878], [9.591, 2.793, 5.265], [1.182, 0.533, 7.905], [2.735, 10.983, 9.064], [4.477, 13.874, 14.262], [4.887, 13.01, 2.656], [8.434, 0.107, 5.581], [9.347, 10.711, 9.455], [11.629, 5.551, 5.405], [10.303, 6.286, 8.048], [12.358, 4.659, 2.655]], "Se": [[4.291, 12.261, 5.934], [7.486, 12.037, 8.22], [11.85, 8.175, 12.263], [2.449, 9.254, 7.127], [2.068, 3.089, 11.309], [0.321, 5.949, 13.666], [2.375, 13.778, 11.226], [5.45, 2.021, 14.274], [9.172, 6.89, 4.554], [13.581, 8.607, 3.161], [7.647, 13.015, 13.685], [11.313, 0.741, 13.892], [0.352, 9.462, 14.169], [5.963, 5.408, 3.605], [8.165, 9.655, 12.093], [0.344, 10.331, 9.744], [13.839, 4.44, 6.95], [2.516, 9.84, 3.498], [10.389, 10.855, 0.204], [6.639, 9.86, 1.2], [13.497, 12.314, 12.354], [8.278, 3.547, 1.514], [13.57, 12.51, 1.566], [1.642, 6.012, 3.006], [6.223, 0.203, 10.852], [8.993, 6.909, 0.19], [7.068, 5.68, 7.404], [5.595, 8.324, 10.128], [5.732, 8.969, 5.269], [13.346, 1.323, 10.644], [4.366, 5.47, 0.259], [5.695, 4.0, 10.381], [12.574, 7.102, 8.833], [2.202, 7.565, 11.282], [3.47, 5.806, 8.503], [3.901, 10.673, 12.719], [8.693, 2.491, 12.02], [9.014, 6.085, 10.89], [0.603, 1.185, 14.11], [8.118, 1.791, 8.391], [11.5, 4.495, 12.887], [11.144, 3.469, 9.216], [4.819, 2.666, 6.896]], "Si": [[8.197, 10.817, 14.063], [1.006, 1.184, 11.864], [4.674, 7.026, 4.573], [6.956, 1.678, 1.66], [1.729, 7.769, 13.503], [10.143, 3.995, 11.126], [5.145, 9.12, 13.878], [3.647, 7.618, 0.566], [12.69, 13.408, 10.466], [10.543, 0.535, 1.771], [13.152, 7.717, 14.112], [7.128, 2.225, 10.374], [3.652, 9.297, 10.867], [10.408, 6.516, 12.751], [3.743, 10.092, 5.442], [13.245, 13.84, 14.044], [1.992, 0.452, 3.535], [6.446, 8.13, 12.24], [3.213, 7.71, 2.865], [5.256, 4.506, 8.142]]}}, "structure_relaxed_by_dft": {"cubic_cell_side_angstrom": 14.372, "positions_angstrom": {"Ge": [[8.224, 13.957, 9.643], [0.84, 2.477, 6.251], [12.909, 13.908, 5.004], [7.767, 4.835, 5.182], [2.143, 4.409, 1.301], [2.215, 13.581, 5.647], [11.731, 13.163, 2.965], [13.753, 12.298, 8.5], [8.399, 14.15, 1.519], [10.462, 2.84, 2.64], [2.397, 13.364, 1.633], [13.506, 4.705, 9.469], [3.021, 3.549, 5.678]], "Sb": [[7.191, 5.832, 13.088], [2.678, 6.136, 6.126], [14.148, 1.643, 3.946], [7.954, 12.495, 3.567], [11.21, 0.367, 6.876], [11.597, 7.43, 1.986], [3.538, 2.662, 3.252], [3.443, 1.292, 9.698], [10.266, 13.126, 11.243], [11.52, 9.7, 5.653], [5.851, 1.169, 3.899], [13.53, 7.667, 5.673], [9.212, 8.576, 6.819], [11.317, 11.777, 7.565], [0.135, 11.9, 5.793], [10.33, 10.846, 2.921], [9.921, 2.632, 5.252], [1.286, 0.463, 7.907], [2.697, 11.052, 9.149], [4.47, 14.096, 0.007], [4.959, 13.107, 2.599], [8.549, 0.137, 5.611], [9.636, 10.782, 9.554], [11.569, 5.468, 5.452], [10.566, 6.414, 8.217], [12.484, 4.68, 2.619]], "Se": [[4.308, 12.312, 5.947], [7.544, 11.991, 8.505], [11.933, 8.327, 12.311], [2.458, 9.304, 7.202], [2.176, 2.994, 11.273], [0.273, 6.035, 13.854], [2.358, 13.764, 11.247], [5.562, 2.126, 0.004], [9.208, 6.857, 4.711], [13.611, 8.568, 3.184], [7.771, 13.129, 13.796], [11.405, 0.79, 13.94], [0.255, 9.547, 14.311], [6.012, 5.536, 3.574], [8.023, 9.914, 12.153], [0.266, 10.404, 9.715], [13.841, 4.306, 6.959], [2.506, 9.865, 3.551], [10.413, 10.832, 0.283], [6.628, 9.933, 1.236], [13.565, 12.378, 12.365], [8.396, 3.637, 1.65], [13.563, 12.57, 1.513], [1.616, 5.988, 3.159], [6.331, 0.212, 11.045], [9.096, 7.03, 0.088], [7.133, 5.645, 7.442], [5.488, 8.359, 10.296], [5.736, 8.988, 5.339], [13.412, 1.348, 10.664], [4.163, 5.455, 0.214], [5.743, 4.012, 10.494], [12.937, 7.112, 8.895], [2.066, 7.695, 11.417], [3.528, 5.831, 8.588], [3.845, 10.734, 12.899], [8.784, 2.581, 12.097], [9.016, 6.206, 10.851], [0.633, 1.11, 14.099], [8.105, 1.733, 8.452], [11.591, 4.66, 12.773], [11.159, 3.505, 9.188], [4.84, 2.654, 7.019]], "Si": [[8.213, 10.918, 14.191], [1.028, 1.13, 11.846], [4.685, 7.055, 4.605], [7.046, 1.761, 1.682], [1.664, 7.866, 13.662], [10.16, 4.088, 11.097], [5.118, 9.154, 14.044], [3.598, 7.621, 0.623], [12.785, 13.523, 10.49], [10.655, 0.569, 1.718], [13.141, 7.798, 14.224], [7.194, 2.243, 10.474], [3.562, 9.391, 11.036], [10.45, 6.666, 12.681], [3.748, 10.131, 5.504], [13.308, 13.908, 14.067], [2.088, 0.48, 3.51], [6.445, 8.246, 12.369], [3.163, 7.718, 2.933], [5.323, 4.527, 8.249]]}}, "run_times": ["melt and quench on a learned NEP in LAMMPS, and an anneal on PET-MAD-S 1.6, 6 runs (98 to 102 atoms): 1,094 to 1,561 s each on 4 vCPUs (AMD EPYC).", "r²SCAN+rVV10 relaxation in VASP, 6 runs (98 to 102 atoms): 448 to 1,205 s each on 16 vCPUs (AMD EPYC).", "r²SCAN response to a field in VASP, 2 runs (98 to 102 atoms): 2,092 to 2,241 s each on 16 vCPUs (AMD EPYC).", "r²SCAN+rVV10 force constants in VASP, 2 runs (98 to 102 atoms): 526 to 634 s each on 16 vCPUs (AMD EPYC).", "r²SCAN+rVV10 elastic constants in VASP, 6 runs (98 to 102 atoms): 672 to 1,358 s each on 16 vCPUs (AMD EPYC).", "HSE06 levels in VASP, 4 runs (98 to 102 atoms): 172 to 219 s each on 16 vCPUs (AMD EPYC).", "r²SCAN optical spectrum in VASP, 4 runs (98 to 102 atoms): 435 to 1,052 s each on 16 vCPUs (AMD EPYC).", "r²SCAN response to a field in VASP, with no result, 2 runs: 93 to 17,634 s each on 16 vCPUs (AMD EPYC)."]}